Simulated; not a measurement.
{"formula": "CrB", "space_group": "Cmcm", "property": "relaxed structure and ground state", "method": {"name": "PBE", "program": "VASP 6.6.1", "in_general": "The crystal is relaxed with density functional theory in VASP, a plane-wave PAW code, using PBE, a GGA functional, with spin. DFT starts from a learned potential's guess (PET-MAD or PET-OMat) where that lies near the starting structure, and from the starting structure too where the guess goes far. A few collinear magnetic orders are tried wherever a moment survives, and the relaxation keeps the starting symmetry unless such an order lowers it. All this is at 0 K, for perfectly ordered crystals, without zero-point energy, spin–orbit coupling, a Hubbard U or long-range dispersion forces. VASP gives the energies, forces and stresses, and our own optimiser moves the atoms and the cell, with the stress corrected for the finite cutoff."}, "structure": {"cell": {"a": 2.926, "b": 7.838, "c": 2.914}, "sites": [["Cr", "4c", 0, 0.1453, 0.25], ["B", "4c", 0, 0.4355, 0.25]], "relaxed_in": "PBE", "starting_structure": "a measured one from the Crystallography Open Database", "before_relaxation": {"space_group": "Cmcm", "cell": {"a": 2.969, "b": 7.858, "c": 2.932}, "sites": [["Cr", "4c", 0, 0.1445, 0.25], ["B", "4c", 0, 0.435, 0.25]]}}, "values": {"volume_Å3_per_atom": 8.35, "density_g_per_cm3": 6.24, "formation_energy_eV_per_atom": -0.524, "band_gap_eV": 0.0, "magnetic_order": "none"}, "measured": ["Measured at an unlisted temperature: a = 2.969 Å, b = 7.858 Å and c = 2.932 Å (Wyckoff, Crystal Structures, volume 1, 1963; COD 9008948). The relaxed volume is 2.3% smaller. In the measured cell, the relaxed fractional coordinates put every atom within 0.01 Å of its measured place."], "notes_on_the_results": {"notes": ["Relaxed CrB: space group Cmcm, 4 atoms in the primitive cell, 8.35 Å³ per atom, 6.24 g/cm³", "Neighbours: Cr has 7 B (4 at 2.16, 2 at 2.20 and 1 at 2.27 Å) and 10 Cr at 2.64 to 2.93 Å. B has 2 B at 1.77 Å (110° apart) and 7 Cr (4 at 2.16, 2 at 2.20 and 1 at 2.27 Å).", "Formation energy: −0.524 eV per atom, from antiferromagnetic bcc Cr (space group Im-3m) and α-rhombohedral B (space group R-3m).", "Magnetism: no moments. No lower state came from starting with parallel or opposed spins.", "Band gap (PBE): none, so it is a metal. The density of states at the Fermi level, averaged over about 0.1 eV, is 0.69 per eV per atom."]}, "run_times": {"this_calculation": ["VASP, PBE single point, 18 runs (light settings): from 9 s (4 atoms, 768 k-points) to 99 s (8 atoms, 378 k-points, spin-polarised) on 16 vCPUs, summing to 14 min.", "The learned potential PET-OMat, finite-difference Hessian to precondition DFT's relaxation, 5 runs: from 8 s (4 atoms) to 12 s (8 atoms) on 4 vCPUs (Intel Xeon), summing to 47 s.", "VASP, PBE relaxation, 5 runs: from 18 s (4 atoms, 576 k-points, 2 steps) to 7.7 min (8 atoms, 294 k-points, spin-polarised, 5 steps) on 16 vCPUs, summing to 17 min.", "VASP, PBE single point with band energies (4 atoms, 1,350 k-points, bands at 550 k-points): 33 s on 16 vCPUs (Intel Xeon).", "Together these used 8.4 vCPU-hours."]}}